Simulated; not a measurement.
{"material": "Pm-3m Fe₄N(110) on P6₃/mcm Ti₅Si₃(10-10)", "family": "joints between two conductors", "design": {"substrate": "Ti5Si3", "film": "Fe4N", "fit": 1}, "method": "One abrupt interface between two stoichiometric slabs in vacuum, at 0 K, with the film strained to the substrate. Indices are on the axes of each space group's standard setting. Each crystal was relaxed beforehand in r²SCAN+rVV10 in VASP. The learned potential PET-MAD ranked its faces and endings, and with D3 chose the arrangement, and but for magnetic metals and some other magnets set the film's thinning and inner displacements and each slab's far face, which DFT holds as they are. r²SCAN+rVV10 in our DFT code (PAW, 480 eV, dipole correction) relaxed up to 6 Å on each side of the interface, and the same atoms of each slab alone, for up to three pairs of endings. The values are those of the pair with the highest work of separation less the cost of its two cuts, which is the potential's less what the bare slabs gain in DFT.", "check_against_measurements": {"summary": "The works were compared with published values for 30 pairs. The 6 pairs of solid elements, whose values rest on estimated surface energies, were 0.27 J/m² off (root mean square), but the 24 of a metal on a carbide, nitride or boride, mostly measured as liquid drops and then raised by 28% (the median by which the solid metals' calculated surface energies exceed their liquids' measured surface tensions), were 1.3 J/m² too high on average, and their differences hardly beat predicting none (1.15 against 1.26 J/m²). The work functions of 41 faces, nearly all of elements, were 0.31 eV off, and 0.11 eV too low on average. Works between other compounds, and the distance, are unchecked. About a fifth of the library was added after this comparison: most of its magnets, ordered alloys and semimetals, every crystal of over 24 atoms, and those with Pr, Nd or a noble gas.", "properties": {"work of separation": {"bar": "missed, with an error in a change of 1.18 J/m², against a bar of 0.45 and 1.44 for predicting no change", "least_change_taken_as_resolved": "1.45 J/m²"}, "contact potential": {"bar": "missed, with an error in a change of 0.41 eV, against a bar of 0.30 and 0.82 for predicting no change", "least_change_taken_as_resolved": "0.45 eV"}}}, "warnings": ["r²SCAN often makes a magnetic metal's moments too large, as it may Fe₄N's.", "Nothing tests how far the two crystals would react in time, or whether this interface could be grown. Other faces, endings or oxygen contents can give very different values."], "substrate": {"formula": "Ti5Si3", "space_group": "P6_3/mcm", "lattice_lengths_A": [7.44, 7.44, 5.104], "face": "(10-10)", "cells_in_the_ending": 1, "outer_planes_before_relaxing": "Ti₂, Ti₂ at 0.5 Å, Si₂ at 0.9 Å, Si₂ at 2.3 Å", "on_the_relaxed_bare_face": "each element's outermost atom lies at a depth of 0.0 Å for Ti and 0.6 Å for Si", "bare_work_function_eV": 3.68}, "film": {"formula": "Fe4N", "space_group": "Pm-3m", "lattice_lengths_A": [3.789, 3.789, 3.789], "face": "(110)", "cells_in_the_ending": 1, "outer_planes_before_relaxing": "Fe₂, Fe₂N at 1.3 Å, Fe₂ at 2.7 Å", "on_the_relaxed_bare_face": "each element's outermost atom lies at a depth of 0.0 Å for Fe and 1.3 Å for N", "note": "The lattice lengths are the unstrained crystal's, and the bare levels the strained film's.", "bare_work_function_eV": 4.04}, "fit": "2 cells of Fe₄N(110) on 1 of Ti₅Si₃(10-10), with [1-10] along [0001], in 38.0 Å² and 82 atoms; the film is strained by −1.8% and −4.8% in the plane and +3.6% along its normal", "values": {"work_of_separation_J_per_m2": 4.98, "shortest_distance_across_A": 2.34, "contact_potential_eV": 0.35}, "standard_errors": {"work_of_separation_J_per_m2": 0.1, "contact_potential_eV": 0.05, "shortest_distance_across_A": 0.19}, "definitions": {"work_of_separation_J_per_m2": "The energy to part the interface into two relaxed slabs, with the film still strained.", "shortest_distance_across_A": "The shortest distance between an atom of the substrate and one of the film.", "contact_potential_eV": "The film's work function less the substrate's, on the bare faces that join.", "standard_errors": "Rough allowances for tied endings, a field in a slab, charge in r²SCAN's bands or a semimetal's gap on the k-mesh. They aren't statistical, and leave out the method's own error."}, "search": ["the learned potential PET-MAD, with D3's dispersion, relaxed 72 placings of 9 pairs of endings, and has a work of separation of 5.72 J/m² for this one", "Ti₅Si₃ ends, before relaxing and in one cell of its face, in Ti₂, Ti₂ at 0.5 Å, Si₂ at 0.9 Å, Si₂ at 2.3 Å", "Fe₄N ends, before relaxing and in one cell of its face, in Fe₂, Fe₂N at 1.3 Å, Fe₂ at 2.7 Å", "the potential has no spin, and was given Cr in place of Fe", "in the search, magnetic Fe₄N kept its bulk's structure throughout"], "other_endings": ["in the same DFT with Fe₄N ending in Fe₂N, Fe₂ at 1.3 Å, Fe₂N at 2.7 Å, which ranks 0.00 J/m² behind: contact potential +0.26 eV and work of separation 4.79 J/m², with a bare work function of 3.95 eV for Fe₄N and N–Ti nearest across (its joined cell's furthest atom, of Fe, moved 0.45 Å)", "in the same DFT with Ti₅Si₃ ending in Ti₂Si₂, Ti₂ at 1.6 Å, Ti₂ at 2.1 Å, Si₂ at 2.5 Å, which ranks 0.27 J/m² behind: contact potential +0.06 eV and work of separation 4.70 J/m², with a bare work function of 3.98 eV for Ti₅Si₃ and Fe–Si nearest across (its joined cell's furthest atom, of Si, moved 0.63 Å)", "another pair of endings ties with the first, in this ranking or in the potential's alone, so its values could have come first"], "bonding": "shortest distance across 2.34 Å (Fe–Ti, the film's atom first); contacts within 1.17 times their covalent radii and 0.7 Å of both atoms' shortest: Fe–Ti 39.5 per nm² at 2.34–3.38 Å, Fe–Si 5.3 per nm² at 2.36 Å", "magnetism": ["bulk Fe₄N is ferromagnetic, with 2.7 to 3.1 µB on Fe and 10.9 µB for each formula unit, which came lowest from 6 collinear starts in VASP's r²SCAN before it was relaxed, by 132 meV for each magnetic atom; longer and non-collinear orders weren't tried, and the real crystal's may differ", "in our DFT code's spheres, which differ from VASP's, its magnetic atoms nearest the interface have 2.3 µB on Fe, against 2.9 µB on Fe at the bare face; inside the slab they have 2.4 to 3.1 µB on Fe", "with spins started as in the bulk, the joined cell has 104.9 µB, and its parts 111.5"], "moments_of_the_structures_atoms_bohr_magnetons": [0.33, -0.32, 0.0, -0.01, -0.19, 0.18, 0.01, 0.01, 0.01, -0.01, 0.0, -0.0, 0.02, 0.01, -0.01, -0.02, -0.0, 0.01, -0.0, -0.0, 0.03, 0.04, 0.02, -0.01, 0.01, 0.01, 0.0, 0.0, -0.33, -0.43, -0.47, -0.48, 3.23, 2.45, 0.04, 2.45, 2.45, 3.09, 2.44, 0.1, 2.45, 2.45, 3.1, 2.41, 0.07, 2.46, 2.46, 3.07, 2.42, 0.07, 2.48, 2.51, 3.09, 2.4, 0.01, 2.33, 2.31, 3.23, 2.44, 0.04, 2.45, 2.45, 3.08, 2.44, 0.1, 2.45, 2.45, 3.1, 2.42, 0.07, 2.46, 2.45, 3.12, 2.38, 0.07, 2.52, 2.47, 2.93, 2.44, 0.01, 2.3, 2.31], "structure": {"cell_A": [[5.104, 0.0, 0.0], [0.0, 7.44, 0.0], [0.0, 0.0, 38.4]], "symbols": "Ti Ti Si Si Ti Ti Ti Ti Si Si Si Si Ti Ti Ti Ti Ti Ti Si Si Ti Ti Ti Ti Si Si Si Si Ti Ti Ti Ti Fe Fe N Fe Fe Fe Fe N Fe Fe Fe Fe N Fe Fe Fe Fe N Fe Fe Fe Fe N Fe Fe Fe Fe N Fe Fe Fe Fe N Fe Fe Fe Fe N Fe Fe Fe Fe N Fe Fe Fe Fe N Fe Fe", "substrate_atoms": 32, "positions_from_the_learned_potential_A": [[3.82, 1.92, 6.75], [1.28, 5.53, 6.75], [3.84, 4.53, 6.65], [1.26, 2.92, 6.64], [3.83, 6.5, 8.23], [1.27, 0.94, 8.23], [5.1, 3.72, 8.8], [2.55, 3.72, 8.79], [1.28, 5.99, 9.18], [3.83, 1.45, 9.18], [3.83, 5.18, 10.55], [1.28, 2.25, 10.55], [5.1, 0.0, 10.95], [2.55, 0.0, 10.94], [1.28, 4.65, 11.46], [3.83, 2.79, 11.46], [3.83, 5.56, 13.07], [1.28, 1.88, 13.07], [3.83, 0.8, 13.06], [1.27, 6.64, 13.06], [3.86, 2.79, 14.66], [1.3, 4.65, 14.66], [5.1, 0.01, 15.19], [2.54, 7.43, 15.19], [1.33, 2.31, 15.57], [3.87, 5.13, 15.58], [3.72, 1.59, 16.98], [1.18, 5.85, 16.97], [0.16, 3.64, 17.57], [2.71, 3.79, 17.58], [1.11, 0.76, 17.62], [3.65, 6.67, 17.65], [0.83, 7.43, 31.76], [3.39, 7.43, 31.76], [3.39, 1.85, 31.76], [2.11, 1.85, 30.37], [4.66, 1.85, 30.37], [3.39, 7.43, 28.98], [0.83, 7.43, 28.98], [0.83, 1.85, 28.98], [4.66, 1.85, 27.59], [2.11, 1.85, 27.59], [0.83, 7.43, 26.2], [3.39, 7.43, 26.2], [3.39, 1.85, 26.2], [2.11, 1.85, 24.81], [4.66, 1.85, 24.81], [3.39, 7.43, 23.43], [0.83, 7.43, 23.43], [0.83, 1.85, 23.43], [4.66, 1.85, 22.04], [2.11, 1.85, 22.04], [0.83, 7.43, 20.65], [3.39, 7.43, 20.65], [3.39, 1.85, 20.65], [2.11, 1.85, 19.26], [4.66, 1.85, 19.26], [0.83, 3.71, 31.76], [3.39, 3.71, 31.76], [3.39, 5.57, 31.76], [2.11, 5.57, 30.37], [4.66, 5.57, 30.37], [3.39, 3.71, 28.98], [0.83, 3.71, 28.98], [0.83, 5.57, 28.98], [4.66, 5.57, 27.59], [2.11, 5.57, 27.59], [0.83, 3.71, 26.2], [3.39, 3.71, 26.2], [3.39, 5.57, 26.2], [2.11, 5.57, 24.81], [4.66, 5.57, 24.81], [3.39, 3.71, 23.43], [0.83, 3.71, 23.43], [0.83, 5.57, 23.43], [4.66, 5.57, 22.04], [2.11, 5.57, 22.04], [0.83, 3.71, 20.65], [3.39, 3.71, 20.65], [3.39, 5.57, 20.65], [2.11, 5.57, 19.26], [4.66, 5.57, 19.26]], "relaxed_positions_A": [[3.82, 1.92, 6.75], [1.28, 5.53, 6.75], [3.84, 4.53, 6.65], [1.26, 2.92, 6.64], [3.83, 6.5, 8.23], [1.27, 0.94, 8.23], [5.1, 3.72, 8.8], [2.55, 3.72, 8.79], [1.28, 5.99, 9.18], [3.83, 1.45, 9.18], [3.83, 5.18, 10.55], [1.28, 2.25, 10.55], [5.1, 0.0, 10.95], [2.55, 0.0, 10.94], [1.28, 4.65, 11.46], [3.83, 2.79, 11.46], [3.82, 5.58, 13.09], [1.29, 1.87, 13.09], [3.85, 0.81, 13.08], [1.26, 6.63, 13.08], [3.85, 2.83, 14.62], [1.27, 4.62, 14.64], [5.11, 0.0, 15.24], [2.56, 7.44, 15.19], [1.31, 2.28, 15.64], [3.8, 5.17, 15.64], [3.8, 1.52, 16.87], [1.32, 5.92, 16.88], [0.01, 3.72, 17.47], [2.55, 3.72, 17.56], [1.27, 0.82, 17.83], [3.84, 6.63, 17.83], [0.05, 7.46, 31.88], [2.6, 7.46, 31.88], [2.6, 1.88, 31.88], [1.32, 1.88, 30.49], [3.88, 1.88, 30.49], [2.6, 7.46, 29.1], [0.05, 7.46, 29.1], [0.05, 1.88, 29.1], [3.88, 1.88, 27.71], [1.32, 1.88, 27.71], [0.05, 7.46, 26.32], [2.6, 7.46, 26.32], [2.6, 1.88, 26.32], [1.32, 1.88, 24.94], [3.88, 1.88, 24.94], [2.6, 7.45, 23.62], [0.04, 7.46, 23.6], [0.05, 1.87, 23.51], [3.91, 1.71, 22.06], [1.38, 1.69, 22.14], [0.02, 7.44, 20.44], [2.58, 7.45, 20.34], [2.61, 1.86, 20.68], [1.06, 2.33, 19.61], [3.83, 1.97, 19.18], [0.05, 3.74, 31.88], [2.6, 3.74, 31.88], [2.6, 5.6, 31.88], [1.32, 5.6, 30.49], [3.88, 5.6, 30.49], [2.6, 3.74, 29.1], [0.05, 3.74, 29.1], [0.05, 5.6, 29.1], [3.88, 5.6, 27.71], [1.32, 5.6, 27.71], [0.05, 3.74, 26.32], [2.6, 3.74, 26.32], [2.6, 5.6, 26.32], [1.32, 5.6, 24.94], [3.88, 5.6, 24.94], [2.6, 3.74, 23.52], [0.05, 3.74, 23.55], [0.04, 5.6, 23.51], [3.8, 5.76, 22.13], [1.27, 5.76, 22.06], [0.02, 3.74, 21.12], [2.57, 3.73, 20.94], [2.56, 5.6, 20.68], [1.31, 5.47, 19.19], [4.09, 5.12, 19.6]], "largest_force_eV_per_A": 0.077}, "run_times": ["structure search with the learned potential PET-MAD and D3 (82 atoms): 236 s on 16 vCPUs (AMD EPYC).", "r²SCAN+rVV10 relaxation of a slab in our DFT code, 7 runs (32 to 82 atoms): 34 to 3,534 s each on 16 vCPUs (AMD EPYC, Intel Xeon).", "r²SCAN+rVV10 single point of a slab in our DFT code, 7 runs (32 to 82 atoms): 25 to 629 s each on 16 vCPUs (AMD EPYC, Intel Xeon).", "r²SCAN+rVV10 relaxation of a slab in our DFT code, 2 runs (82 atoms): 2,804 to 3,489 s each on 16 vCPUs (Intel Xeon)."]}